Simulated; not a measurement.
{"formula": "Ag3Zn12Ga", "space_group": "P4/mmm", "property": "electric field gradients and quadrupole couplings", "method": {"name": "r²SCAN", "program": "dft", "known_error": "In our tests on 74 crystals, 83 quadrupole couplings of various elements lay typically 10% from the measured ones, and within 25% four times in five, though small ones can be far off."}, "notes": ["The gradients are for atoms at rest. Vzz is the tensor's principal value of largest size. A coupling is the size of eQVzz/h, for the isotope's tabulated quadrupole moment Q (Stone, IAEA, INDC(NDS)-0833, 2021). A site's number counts its element's sites in the structure's order."], "caution": "Some of these results are doubtful; see the notes after them.", "structure": {"cell": {"a": 3.889, "c": 15.785}, "sites": [["Ag", "1a", 0, 0, 0], ["Ag", "2g", 0, 0, 0.2491], ["Zn", "1c", 0.5, 0.5, 0], ["Zn", "1d", 0.5, 0.5, 0.5], ["Zn", "2h", 0.5, 0.5, 0.2478], ["Zn", "4i", 0, 0.5, 0.1241], ["Zn", "4i", 0, 0.5, 0.3752], ["Ga", "1b", 0, 0, 0.5]], "relaxed_in": "r²SCAN", "starting_structure": "a calculated one from the Alexandria database"}, "values": {"sites": {"Ag1": {"Vzz_1e21_V_per_m2": null}, "Ag2": {"Vzz_1e21_V_per_m2": -1.16, "asymmetry": 0.0}, "Zn1": {"Vzz_1e21_V_per_m2": null}, "Zn2": {"Vzz_1e21_V_per_m2": null}, "Zn3": {"Vzz_1e21_V_per_m2": null}, "Zn4": {"Vzz_1e21_V_per_m2": null}, "Zn5": {"Vzz_1e21_V_per_m2": null}, "Ga": {"Vzz_1e21_V_per_m2": 1.07, "asymmetry": 0.0, "Vzz_axis": "along c", "isotope": "69Ga", "quadrupole_coupling_size_MHz": 4.44, "highest_NQR_line_MHz": 2.22}}}, "ground_state": {"method": "r²SCAN", "program": "dft", "energy_above_hull_meV_per_atom": 60, "magnetic_order": "none"}, "notes_on_the_results": {"notes": ["In 10²¹ V/m², Vzz comes out as +0.32 (asymmetry 0.00) at Ag1, +0.16 (asymmetry 0.00) at Zn1, −0.27 (asymmetry 0.00) at Zn2, +0.54 (asymmetry 0.00) at Zn3, +0.22 (asymmetry 0.53) at Zn4 and +0.34 (asymmetry 0.06) at Zn5. That isn't given as a value, since it changes much with the k-points.", "At Ga, a coarser mesh of k-points changes the gradient by 8%.", "By Löwdin's projections, Ga's p orbital along the axis of Vzz holds 1.13 electrons, and the two across it 1.12 each on average. These counts move charge from anions to cations, so they compare only between sites with like neighbours, and to about 0.03 electron. In our tests an imbalance of under 0.2 electron followed the gradient poorly.", "At Ag2, a coarser mesh of k-points may change the gradient by up to a quarter, or by 0.04 × 10²¹ V/m² where it is small."]}, "run_times": {"this_property": ["r²SCAN single point with electric field gradients (16 atoms, 768 k-points): 33 s on 16 vCPUs (Intel Xeon).", "r²SCAN single point with electric field gradients (16 atoms, 392 k-points): 59 s on 4 vCPUs (Intel Xeon).", "r²SCAN single point (16 atoms, 864 k-points): 42 s on 16 vCPUs (Intel Xeon).", "Together these used 24 vCPU-minutes."]}}